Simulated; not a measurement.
{"material": "amorphous Zr₀.₆Ti₀.₄O₂ on 4H-SiC", "family": "amorphous insulators on GaN and silicon carbide", "design": {"channel": "4H-SiC", "host": "Zr", "guest": "Ti", "share": 0.4, "nitrogen": 0}, "what": "one cell of amorphous Zr₀.₆Ti₀.₄O₂", "formula": "Ti14Zr21O70", "method": "Quenched from the melt with the learned potential PET-MAD, which also gave the vibrations, and relaxed with its cell in r²SCAN (our DFT code). The gap with vibrations is from one snapshot, so its difference from the gap at rest is noisy. A gap is at Γ. It passes over one filled level for every 20 anions, and up to as many empty ones that are spread over fewer than ten atoms. The optical permittivity is from r²SCAN in VASP.", "check_against_measurements": {"summary": "Barriers for holes were compared with 18 photoemission values from three groups, mostly of simple oxides on GaN. A change of insulator within one group's values was 0.63 eV off, against 1.03 eV for predicting no change, but among the metal oxides alone it was hardly better than predicting no change. Barriers for electrons failed the same check (1.6 eV off, no better than no change), and oxynitrides, the interface's own dipole and the other properties are unchecked.", "properties": {"barrier for holes": {"bar": "missed, with an error in a change of 0.63 eV, where 0.5 was allowed and predicting no change gives 1.03", "least_change_taken_as_resolved": "0.65 eV"}}, "failed": {"barrier for electrons": "an error in a change of 1.63 eV, against a bar of 0.50 and 1.60 for predicting no change"}}, "known_limit": "Against 12 measured cases on GaN and SiC, ten of this method's conduction edges were within about 0.8 eV, as often high as low. MgO's was about 3 eV too low, and that of an oxide of Al and Ti 1.5 eV too high. So a change in the barrier for electrons between insulators was no better than predicting none.", "caveats": ["By our own rule, a cell is partly crystallised if its cations' strongest Bragg peak is over half a perfect crystal's. Glassy ones have 0.15 to 0.4 of it, and some lie between.", "The hybrid's gaps of these glasses can miss those of real films by about 2 eV either way. Silica's is 9.9 eV against a measured 8.9 (Afanas'ev and Stesmans, 2000), and MgO's barriers on GaN are 2.3 eV for holes and 0.1 for electrons, against a measured 1.2 and 2.8 (Supardan and colleagues, 2019)."], "quench_ps": 14.4, "partly_crystallised": false, "density_g_cm3": 4.464, "optical_permittivity_zz": 4.431, "gap_ev": {"r2scan": 3.724, "hse06": 4.951, "dielectric_dependent_pbe0": 5.485, "dielectric_dependent_pbe0_with_vibrations": 5.151}, "cations": {"Ti": {"anions_around": 5.571, "median_bond_angstrom": 1.937}, "Zr": {"anions_around": 6.381, "median_bond_angstrom": 2.125}}, "largest_force_left_ev_angstrom": 0.028, "structure_from_learned_potential": {"lattice_angstrom": [[11.132, 0.0, 0.0], [0.0, 11.132, 0.0], [0.0, 0.0, 11.132]], "sites_fractional": [["Zr", 0.0548, 0.5137, 0.5893], ["O", 0.958, 0.8151, 0.913], ["Zr", 0.3645, 0.6116, 0.5236], ["Zr", 0.5619, 0.774, 0.0047], ["Ti", 0.8849, 0.4458, 0.8368], ["O", 0.8789, 0.4633, 0.1889], ["O", 0.2411, 0.9258, 0.2975], ["Zr", 0.3969, 0.5627, 0.2103], ["Zr", 0.2108, 0.8279, 0.6592], ["O", 0.2001, 0.0731, 0.542], ["Zr", 0.0724, 0.6522, 0.8586], ["O", 0.0938, 0.2104, 0.8456], ["O", 0.8768, 0.3168, 0.3781], ["O", 0.9362, 0.1296, 0.6435], ["O", 0.8234, 0.9016, 0.7182], ["O", 0.081, 0.3261, 0.2375], ["O", 0.0521, 0.6388, 0.2672], ["Ti", 0.6603, 0.2457, 0.8173], ["O", 0.8955, 0.6149, 0.8114], ["O", 0.2562, 0.7811, 0.4887], ["O", 0.5761, 0.6368, 0.892], ["Zr", 0.0555, 0.4944, 0.1528], ["O", 0.2269, 0.5528, 0.8932], ["Ti", 0.1281, 0.7765, 0.3064], ["Ti", 0.2598, 0.0806, 0.3948], ["O", 0.8322, 0.2747, 0.8755], ["Zr", 0.8002, 0.4946, 0.3566], ["O", 0.3783, 0.7372, 0.9638], ["O", 0.4355, 0.5011, 0.3766], ["O", 0.7296, 0.1882, 0.6686], ["O", 0.4802, 0.7369, 0.4458], ["O", 0.3019, 0.7083, 0.2713], ["O", 0.7239, 0.8809, 0.4203], ["O", 0.5805, 0.993, 0.6117], ["Ti", 0.3221, 0.8897, 0.9226], ["O", 0.6098, 0.3805, 0.7365], ["O", 0.2121, 0.5216, 0.5143], ["Zr", 0.2564, 0.2821, 0.2041], ["Ti", 0.3827, 0.8423, 0.3564], ["O", 0.8606, 0.915, 0.2081], ["O", 0.6015, 0.1658, 0.3597], ["O", 0.3239, 0.2309, 0.3668], ["Ti", 0.8253, 0.057, 0.7527], ["Ti", 0.9685, 0.2113, 0.9694], ["O", 0.9301, 0.0554, 0.8887], ["Zr", 0.9004, 0.7569, 0.1201], ["O", 0.2894, 0.1046, 0.1645], ["O", 0.4951, 0.1877, 0.7803], ["Ti", 0.0589, 0.9409, 0.8814], ["O", 0.3963, 0.4062, 0.8474], ["O", 0.6569, 0.4111, 0.247], ["O", 0.1017, 0.9748, 0.7276], ["O", 0.4447, 0.5154, 0.0352], ["Zr", 0.5298, 0.3284, 0.3688], ["Zr", 0.8501, 0.28, 0.5584], ["O", 0.088, 0.6897, 0.6688], ["O", 0.4365, 0.3453, 0.1902], ["O", 0.7822, 0.4859, 0.9578], ["O", 0.3515, 0.9324, 0.7644], ["O", 0.9264, 0.5385, 0.4749], ["Zr", 0.7734, 0.7552, 0.8153], ["O", 0.7522, 0.7658, 0.0114], ["O", 0.0784, 0.8481, 0.1624], ["O", 0.1905, 0.978, 0.9869], ["Zr", 0.745, 0.3744, 0.09], ["Ti", 0.6553, 0.5097, 0.6161], ["O", 0.6705, 0.5984, 0.4487], ["O", 0.6005, 0.2999, 0.9855], ["O", 0.2865, 0.294, 0.0142], ["O", 0.0122, 0.6271, 0.0341], ["O", 0.7037, 0.6423, 0.6828], ["Zr", 0.2012, 0.3684, 0.8658], ["O", 0.3387, 0.6932, 0.6966], ["Ti", 0.8771, 0.9278, 0.3669], ["Ti", 0.4409, 0.3218, 0.6907], ["O", 0.8298, 0.4243, 0.6787], ["Ti", 0.4459, 0.3576, 0.0152], ["O", 0.8737, 0.0862, 0.3969], ["Zr", 0.5311, 0.9969, 0.7783], ["O", 0.0551, 0.4651, 0.7765], ["O", 0.0416, 0.1229, 0.0946], ["O", 0.0263, 0.3751, 0.9881], ["Zr", 0.6395, 0.7353, 0.3341], ["O", 0.2623, 0.2945, 0.7035], ["O", 0.3991, 0.9926, 0.4442], ["Zr", 0.9518, 0.1965, 0.2649], ["O", 0.036, 0.3207, 0.578], ["O", 0.4692, 0.2927, 0.5405], ["O", 0.1057, 0.0997, 0.3092], ["O", 0.2378, 0.4785, 0.1766], ["O", 0.5286, 0.8929, 0.2904], ["O", 0.0146, 0.8446, 0.4066], ["O", 0.8477, 0.2278, 0.1119], ["Ti", 0.1578, 0.0141, 0.1593], ["O", 0.6919, 0.3836, 0.4896], ["O", 0.4659, 0.9457, 0.9755], ["Zr", 0.1134, 0.1739, 0.6626], ["O", 0.6136, 0.8463, 0.8325], ["O", 0.1789, 0.8017, 0.8519], ["O", 0.5441, 0.685, 0.1786], ["Zr", 0.4107, 0.5936, 0.8401], ["O", 0.6861, 0.0765, 0.8533], ["O", 0.4768, 0.5191, 0.6412], ["Zr", 0.5836, 0.0099, 0.4356], ["O", 0.7964, 0.6773, 0.2562]]}, "structure_after_r2scan": {"lattice_angstrom": [[11.196, -0.023, -0.066], [-0.023, 11.288, 0.09], [-0.066, 0.09, 10.907]], "sites_fractional": [["Zr", 0.0584, 0.5151, 0.5869], ["O", 0.9582, 0.8145, 0.9175], ["Zr", 0.3647, 0.6156, 0.5213], ["Zr", 0.5619, 0.7737, 0.0034], ["Ti", 0.8815, 0.4549, 0.8367], ["O", 0.8801, 0.4602, 0.1898], ["O", 0.2421, 0.9249, 0.2964], ["Zr", 0.3954, 0.5644, 0.2078], ["Zr", 0.2089, 0.8294, 0.6554], ["O", 0.2081, 0.071, 0.5487], ["Zr", 0.0736, 0.6535, 0.8587], ["O", 0.091, 0.2145, 0.8436], ["O", 0.8686, 0.3083, 0.3792], ["O", 0.9348, 0.1335, 0.6382], ["O", 0.8253, 0.9051, 0.7168], ["O", 0.0828, 0.3265, 0.2499], ["O", 0.0547, 0.6404, 0.2696], ["Ti", 0.661, 0.2448, 0.8187], ["O", 0.8961, 0.6201, 0.8096], ["O", 0.2541, 0.7802, 0.4823], ["O", 0.5728, 0.6406, 0.8895], ["Zr", 0.0569, 0.4933, 0.1619], ["O", 0.2266, 0.5533, 0.8903], ["Ti", 0.1315, 0.777, 0.3104], ["Ti", 0.2641, 0.0778, 0.3972], ["O", 0.8305, 0.2814, 0.881], ["Zr", 0.7944, 0.4932, 0.3536], ["O", 0.3783, 0.7368, 0.9636], ["O", 0.4375, 0.5043, 0.3763], ["O", 0.7312, 0.1939, 0.6696], ["O", 0.4816, 0.7404, 0.4446], ["O", 0.3051, 0.7103, 0.2658], ["O", 0.7243, 0.8769, 0.4225], ["O", 0.5834, 0.9985, 0.6106], ["Ti", 0.3217, 0.8876, 0.9233], ["O", 0.6034, 0.3774, 0.7371], ["O", 0.2136, 0.5238, 0.5115], ["Zr", 0.254, 0.2803, 0.206], ["Ti", 0.3877, 0.8433, 0.348], ["O", 0.8588, 0.903, 0.2052], ["O", 0.5993, 0.1677, 0.3598], ["O", 0.3228, 0.2274, 0.3707], ["Ti", 0.8256, 0.0584, 0.7503], ["Ti", 0.969, 0.2145, 0.9705], ["O", 0.9319, 0.0579, 0.8879], ["Zr", 0.9027, 0.7521, 0.1171], ["O", 0.2901, 0.1051, 0.1658], ["O", 0.4937, 0.1848, 0.7825], ["Ti", 0.0572, 0.9403, 0.882], ["O", 0.3937, 0.4067, 0.8462], ["O", 0.6562, 0.4103, 0.2428], ["O", 0.099, 0.9743, 0.7258], ["O", 0.4442, 0.5134, 0.034], ["Zr", 0.5306, 0.3289, 0.3698], ["Zr", 0.8501, 0.29, 0.5625], ["O", 0.0891, 0.6895, 0.6652], ["O", 0.4347, 0.3425, 0.1927], ["O", 0.7798, 0.4897, 0.9587], ["O", 0.3512, 0.931, 0.762], ["O", 0.9249, 0.5257, 0.4734], ["Zr", 0.7719, 0.7566, 0.8112], ["O", 0.7522, 0.7596, 0.0088], ["O", 0.0797, 0.8484, 0.1623], ["O", 0.191, 0.9786, 0.9854], ["Zr", 0.7473, 0.3709, 0.0881], ["Ti", 0.6515, 0.5112, 0.6175], ["O", 0.6692, 0.5976, 0.4503], ["O", 0.5998, 0.3, 0.9873], ["O", 0.287, 0.2945, 0.0149], ["O", 0.0127, 0.6201, 0.0339], ["O", 0.701, 0.6441, 0.6828], ["Zr", 0.1988, 0.3704, 0.8669], ["O", 0.3363, 0.6965, 0.6942], ["Ti", 0.8775, 0.9189, 0.3667], ["Ti", 0.437, 0.318, 0.6951], ["O", 0.8194, 0.4318, 0.6819], ["Ti", 0.4464, 0.3568, 0.0168], ["O", 0.8755, 0.0745, 0.3865], ["Zr", 0.53, 0.9977, 0.7797], ["O", 0.0508, 0.4686, 0.7783], ["O", 0.0447, 0.1258, 0.0971], ["O", 0.034, 0.3706, 0.9954], ["Zr", 0.6418, 0.7344, 0.3342], ["O", 0.2597, 0.2937, 0.7048], ["O", 0.405, 0.9889, 0.4391], ["Zr", 0.9545, 0.1948, 0.2689], ["O", 0.0357, 0.3254, 0.5834], ["O", 0.4666, 0.2984, 0.5414], ["O", 0.1106, 0.0992, 0.3134], ["O", 0.2384, 0.4756, 0.1779], ["O", 0.5326, 0.8924, 0.2826], ["O", 0.0172, 0.8418, 0.41], ["O", 0.8504, 0.2262, 0.1142], ["Ti", 0.1595, 0.0146, 0.16], ["O", 0.6883, 0.3867, 0.4896], ["O", 0.4661, 0.9431, 0.976], ["Zr", 0.1127, 0.174, 0.6618], ["O", 0.6158, 0.85, 0.8307], ["O", 0.1772, 0.8031, 0.8519], ["O", 0.5439, 0.6844, 0.1776], ["Zr", 0.4094, 0.593, 0.8383], ["O", 0.6874, 0.0777, 0.853], ["O", 0.4762, 0.5273, 0.6444], ["Zr", 0.5875, 0.0093, 0.4306], ["O", 0.7954, 0.6716, 0.257]]}, "run_times": ["r²SCAN and HSE06 on the channel's crystal in our DFT code (8 atoms): 8 s on 16 vCPUs (Intel Xeon).", "melt, quench and vibrations of the glass with PET-MAD, 6 runs (105 atoms): 2,204 to 2,506 s each on 4 vCPUs (AMD EPYC).", "r²SCAN relaxation of the glass in our DFT code, 6 runs (105 atoms): 229 to 558 s each on 16 vCPUs (AMD EPYC).", "levels of the glass in our DFT code, once with HSE06 and twice with dielectric-dependent PBE0, 6 runs (105 atoms): 241 to 384 s each on 16 vCPUs (AMD EPYC).", "melt and quench of the insulator on the channel with PET-MAD, 10 runs (270 atoms): 1,006 to 1,803 s each on 16 vCPUs (AMD EPYC, Intel Xeon).", "r²SCAN relaxation of the stack in our DFT code, 10 runs (366 atoms): 230 to 460 s each on 16 vCPUs (AMD EPYC, Intel Xeon)."]}